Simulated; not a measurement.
{"formula": "Cu2HgGeSe2S2", "space_group": "Fmm2", "property": "spontaneous polarisation and its reversal", "method": {"name": "r²SCAN, with a search for a non-polar structure from which the Berry phase could be followed, at 0 K", "program": "The DFT code, with our own scripts for that search", "known_error": "The error of these figures isn't known, since our tests against measurement counted no such run."}, "notes": ["Of four far references that were found, DFT was given only the one that a learned potential, PET-OMat, chose after relaxing each itself. No value here is the potential's.", "References were sought only in the crystal's primitive cell. An antipolar order that needs a larger cell wasn't tried, and could lie far lower, even below the crystal.", "The search can miss a real ferroelectric, as in our tests it did NaNO₂, which reverses by turning its groups.", "The values leave out spin–orbit coupling.", "The remaining notes are on the crystal's structure and ground state.", "r²SCAN puts Cu's and Ag's filled d levels too high, so such a compound's gap is typically 0.6 to 1.1 eV too narrow, and can close."], "caution": "Some of these results are doubtful; see the notes after them.", "structure": {"cell": {"a": 7.966, "b": 8.006, "c": 10.794}, "sites": [["Cu", "8b", 0.25, 0.25, 0], ["Hg", "4a", 0, 0, 0.2334], ["Ge", "4a", 0, 0, 0.7306], ["Se", "8c", 0, 0.2288, 0.8725], ["S", "8d", 0.2246, 0, 0.6008]], "relaxed_in": "r²SCAN", "starting_structure": "a calculated one from the Open Quantum Materials Database"}, "values": {"spontaneous_polarisation_μC_per_cm2": null, "switching_barrier_upper_bound_meV_per_atom": null, "polar_well_depth_upper_bound_meV_per_atom": null, "ideal_switching_field_upper_bound_MV_per_cm": null}, "ground_state": {"method": "r²SCAN", "program": "dft", "energy_above_hull_meV_per_atom": 23, "magnetic_order": "none"}, "notes_on_the_results": {"notes": ["This run failed a check, so its figures are only in these notes, as calculated, and aren't given as values. The non-polar structure that was found is so distant that, without a firm path to it, it says little of the polar well.", "No polarisation or barrier is given. The reference is a non-polar structure halfway to the reversed crystal, but it has no gap, or one under 0.15 eV, in r²SCAN (whose gaps are usually too narrow). Each atom is taken straight to a nearby place of its kind in the reversed copy, so routes on which a group turns far, and most on which layers slide, aren't tried.", "Relaxed with its symmetry held, the reference has space group C2/m, and came out 335 meV per atom above the crystal.", "With its own axes and origin, it has a = 7.719 Å, b = 7.589 Å, c = 6.507 Å and beta = 105.82°, with Cu at 4e (0.25, 0.25, 0), Hg at 2c (0, 0, 0.5), Ge at 2d (0, 0.5, 0.5), Se at 4f (0.25, 0.25, 0.5) and S at 4i (0.3914, 0, 0.0749).", "The reference lies so high that it says little of how firmly the crystal is polar, and no depth is given for the polar well.", "The search found only far references, which take a large shear, or a shift of over 1.2 Å for some atom or 0.56 Å as a root mean square. A real crystal may well not switch by so long a route."]}, "run_times": {"this_property": ["The learned potential PET-OMat, screening of polarisation-switching paths (8 atoms, 4 paths): 14 s on 4 vCPUs (Intel Xeon).", "r²SCAN relaxation, 3 runs (8 atoms): from 13 s (200 k-points, 5 steps) to 25 s (5×5×5 k-mesh, 17 steps) on 16 vCPUs (AMD EPYC), summing to 58 s.", "r²SCAN single point (8 atoms, 486 k-points): 12 s on 16 vCPUs (Intel Xeon).", "Together these used 20 vCPU-minutes."]}}